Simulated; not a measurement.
{"formula": "AlV2O4", "space_group": "I4_1/amd", "property": "pair of antisites", "of": {"defect": "Al and V on each other's sites", "charge": 0}, "method": {"name": "r²SCAN+U (U = 1 eV on V) supercell, relaxed in a fixed cell", "program": "dft", "known_error": "It wasn't checked against measurement; in seven tests a larger cell changed it by up to 0.34 eV, and may change it by more where the two atoms aren't neighbours or leave their sites."}, "notes": ["The remaining notes are on the crystal's structure and ground state.", "r²SCAN+U can choose the wrong magnetic order, or give one to a crystal that really has none."], "caution": "The crystal's structure or ground state is in some doubt; see the notes after the results.", "structure": {"origin_choice": 2, "cell": {"a": 5.807, "c": 8.381}, "sites": [["Al", "4a", 0, 0.75, 0.125], ["V", "8d", 0, 0, 0.5], ["O", "16h", 0, -0.0014, 0.2494]], "relaxed_in": "r²SCAN+U (U = 1 eV on V)", "starting_structure": "a calculated one from the Materials Project"}, "values": {"energy_to_exchange_two_nearby_atoms_eV": null}, "ground_state": {"method": "r²SCAN+U", "program": "dft", "energy_above_hull_meV_per_atom": 0, "magnetic_order": "antiferromagnetic"}, "notes_on_the_results": {"notes": ["Its energy isn't settled. The crystal itself has a lower form, into which the defect lets it relax. With both atoms back on their own sites, the supercell of 84 atoms relaxes to 4 meV per atom under the crystal, or 0.31 eV in all. There V has moved furthest, by 0.06 Å, and to within 0.1 Å the space group is Cm. In a supercell of 84 atoms that repeats every 10.1 Å, the calculation gave 0.77 eV for the exchange of Al–V (3.46 Å). The swap is set against the supercell relaxed without it, which lies 0.31 eV under the undistorted crystal. A lone swap's energy in this crystal may be very different, so nothing here counts as a value. A learned potential (PET-OMat) gave DFT its first guess.", "The remaining notes are on the crystal's structure and ground state.", "The crystal comes out as a metal with its U, which suits insulators: a U favours moments, and an order of charges or orbitals that would open a gap can be missed."]}, "run_times": {"this_property": ["The learned potential PET-OMat, relaxations of a supercell with an antisite pair (84 atoms, 2 defect positions): 70 s on 16 vCPUs (Intel Xeon).", "r²SCAN+U relaxation in a fixed cell, 4 runs (84 atoms, 16 k-points, spin-polarised): from 2.0 min to 4.0 min (both of those: 6 steps) on 16 vCPUs (AMD EPYC), summing to 11 min.", "r²SCAN+U single point, 6 runs (spin-polarised): from 29 s (14 atoms, 360 k-points) to 5.3 min (84 atoms, 60 k-points) on 16 vCPUs (AMD EPYC), summing to 17 min.", "r²SCAN+U single point (14 atoms, 96 k-points, spin-polarised): 11 s on 4 vCPUs (AMD EPYC).", "Together these used 7.7 vCPU-hours.", "Its runs, timed or not, include those on the perfect crystal."]}}